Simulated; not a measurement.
{"formula": "Sr2PdGe", "space_group": "Amm2", "property": "optical response and colour of a metal", "method": {"name": "r²SCAN", "program": "dft", "known_error": "In our tests on 21 metals, its reflectance near 633 nm missed the measured one by 4 percentage points in the median, but by 19 to 28 in copper, TiN and AuAl₂, and in an earlier test by 38 in VN."}, "notes": ["The spectrum is that of independent particles, without local fields or spin–orbit coupling. The free electrons' damping isn't calculated, but taken as 0.1 eV. The transitions between bands are smeared by 0.1 eV, and their lifetimes, which would smooth peaks and dips, are left out.", "A reflectance is a flat surface's at normal incidence, and the colour is that of its mirror reflection in daylight. They and ε are means over polarisations. The film is free-standing and has that mean ε, and the sunlight is AM1.5G. The sphere is far smaller than the wavelength, and a value for a range is a mean over photon energy.", "The lowest plasmon is taken as the first energy at which ε₁ rises through zero with an ε₂ under 2, or under 5 if that zero is sharp. The strongest peak of energy loss can lie far higher."], "values": {"unscreened_plasma_energy_of_free_electrons_eV": 2.84, "least_unscreened_plasma_energy_over_polarisations_eV": 1.5, "polarisation_of_plasmon_and_onset": "along a", "lowest_plasmon_eV": 6.92, "interband_onset_eV": null, "reflectance_percent": {"450 nm": 40, "550 nm": 43, "633 nm": 50, "650 nm": 50}, "permittivity_at_633_nm": {"ε1": 0.45, "ε2": 12}, "interband_ε2": {"0.5 eV": 9.9, "0.75 eV": 6.7, "1 eV": 7.3, "1.25 eV": 15, "1.5 eV": 20, "2 eV": 12, "3 eV": 9.5, "5 eV": 4.6}, "colour_CIELAB": {"L*": 73, "a*": 5, "b*": 4, "C*": 7}, "sunlight_absorbed_by_an_opaque_piece_percent": 54, "daylight_through_a_10_nm_film_percent": 44, "width_of_hyperbolic_range_eV": 0.33, "absorption_of_a_small_sphere_in_water_um2_per_um3": {"400 to 700 nm": 22, "700 to 1350 nm": 5.0}, "mean_interband_ε2_from_800_to_2500_nm": 11}, "structure": {"cell": {"a": 4.588, "b": 4.791, "c": 10.555}, "sites": [["Sr", "2a", 0, 0, 0], ["Sr", "2b", 0.5, 0, 0.289], ["Pd", "2a", 0, 0, 0.6935], ["Ge", "2b", 0.5, 0, 0.5968]], "relaxed_in": "r²SCAN", "starting_structure": "a calculated one from the Alexandria database"}, "ground_state": {"method": "r²SCAN", "program": "dft", "energy_above_hull_meV_per_atom": 50, "magnetic_order": "none"}, "notes_on_the_results": {"notes": ["The free electrons' plasma energy is 2.84 eV (4.3 along a, 1.8 along b and 1.5 along c). The plasmon is given for light polarised along a, where the crystal conducts best. That polarisation's ε₁ first rises through zero at 1.00 eV, but with an ε₂ of 9.7 that is too damped to count as a plasmon. The lowest zero that is sharp, or has little loss, is the plasmon at 6.92 eV. By axis, the lowest plasmons are: 6.92 eV (a zero at 1.00 eV is too damped) along a, 6.43 eV (a zero at 0.52 eV is too damped) along b and none under 8 eV (a zero at 0.41 eV is too damped) along c.", "Up to 8 eV, the mean ε₂ of the transitions between bands has local peaks of 20 at 1.5 eV and 12 at 2.8 eV. For light polarised along a, the ε₂ of the transitions between bands is already over 1 at 0.3 eV, the lowest energy that is looked at, so no onset is given. A clear window, in which it stays under 1 just above the plasmon, is looked for only where the plasmon lies under 5 eV.", "At 633 nm, by axis, ε is −9.9 + 11i along a, 2.6 + 11i along b and 8.7 + 15i along c. Depending on the polarisation, it reflects 67% along a, 41% along b and 43% along c, a contrast of 26 points.", "The absorption of a small sphere of it in water has no strong, clear peak between 0.5 and 5 eV, but rises to 85 μm² per μm³ by 5 eV. The sphere's plasmon needs ε₁ near −3.5 and a small ε₂.", "From 0.54 eV to 0.87 eV the crystal is hyperbolic: ε₁ is negative for one polarisation and positive for another, and in both larger in size than ε₂. The loss matters least at 0.72 eV, where ε is −25 + 15i along a, 8.0 + 4.8i along b and 12 + 7.0i along c. Its lower end is set by the positive ε₁, and just beyond it ε is 6.9 + 6.9i along c. Its upper end is set by the negative ε₁, and just beyond it ε is −9.6 + 10i along a."]}, "run_times": {"this_property": ["r²SCAN single point with independent-particle optics (4 atoms, 504 k-points, 252-point k-mesh for the optics, 75 bands, k·p interpolation between the k-points): 49 s on 4 vCPUs (AMD EPYC)."]}}